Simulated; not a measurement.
{"material": "amorphous SiO₂/largely crystalline HfO₂ with an oxide layer of 75% Ba and 25% Ca", "family": "dipole layers between amorphous silica and largely crystalline hafnia", "design": {"dopant": "Ca", "codopant": "Ba", "share": 75}, "added_cations_1e14_per_cm2": {"Ba": 5.44, "Ca": 1.81}, "method": "Learned potentials made this structure. NEP89 quenched the two films, and PET-MAD relaxed them, and then, with every mass set to 25 u, melted the middle of the stack at 5000 K, held it at 3200 K for 4.5 ps, cooled it to 1400 K in 9 ps and then to 100 K, and relaxed it. r²SCAN at 500 eV (PAW, Γ point, dipole correction) then relaxed it for up to 12 steps, towards 0.12 eV/Å. Atoms tagged 0 stayed where the potentials put them, and those tagged 2 moved as one body. The undoped stacks' and crystalline oxides' values were calculated beforehand in the DFT code, with the same PAW files. A threshold shift is the vacuum step of a blank, which is the same stack with a layer of HfO₂, less this stack's.", "check_against_measurements": "This method missed its check: for six elements, differences between mean shifts were 0.32 V off, where 0.25 was allowed and predicting no change gives 0.44. That supports a large change's direction, and not its size. The other quantities are unchecked. No measured shift was compared for Ba. No measured shift was compared for Ca.", "limits": "There is no silicon channel, gate metal or fixed charge, and the layer was put at the interface by hand. The potentials have no explicit long-range electrostatics. PET-MAD's energies favour large dipoles more than r²SCAN's do, so it probably exaggerates differences between layers. The slab's free faces can set its gap. The melt's height is fixed by an assumed volume for each oxide, which the added thickness mostly repeats.", "note": "This is one small glass. Its step scatters from glass to glass by 0.6 to 1.2 V, depending on the layer, so only the mean of many is a prediction. A state's shares are as the DFT code divides it among the atoms, and another division would give other shares.", "zero_of_the_shifts": "The blank only adds HfO₂ to HfO₂, which should shift nothing, yet its vacuum step lies 0.26 ± 0.05 V from that of the stack with no layer, for an unknown cause. So the zero of these shifts is unsure by about that much, and those from the blank were mostly more negative than the measured ones.", "threshold_shift_of_all_cells_V": {"mean": -1.33, "standard_error": 0.085, "cells": 128, "mean_from_the_stack_with_no_layer": -1.065}, "r2SCAN": {"vacuum_step_hafnia_less_silica_eV": -0.813, "slab_gap_eV": 3.825, "highest_filled_state_shares": {"O": 0.95, "Si": 0.02, "Hf": 0.0, "Ba": 0.03, "Ca": 0.0}, "lowest_empty_state_shares": {"O": 0.41, "Si": 0.0, "Hf": 0.59, "Ba": 0.0, "Ca": 0.0}, "threshold_shift_V": -0.864, "largest_force_left_eV_per_angstrom": 0.232, "dopants": {"Ba": {"effective_coordination_number": 5.64, "oxygen_bond_angstrom": 2.7, "share_of_its_oxygens_on_Si": 0.7, "share_of_its_oxygens_on_Hf": 0.41}, "Ca": {"effective_coordination_number": 4.64, "oxygen_bond_angstrom": 2.332, "share_of_its_oxygens_on_Si": 0.44, "share_of_its_oxygens_on_Hf": 0.67}}, "Si_O_Si_bridges": 43, "oxygens_on_one_Si": 11, "O_O_bonds": 0}, "structure_from_the_learned_potentials": {"cell_angstrom": [10.5, 10.5, 29.0], "elements": "O O O O Si O O Si Si Si O O Si O O O O Si Si O O O O O Si Si O Si O O O O O Si Si Si O Si Si Si Si O O O O O O Si O O O O O O O O O O Si Si Si O O Si O O Si O O O Si O O O Hf O O Hf O O O Hf O O Hf O Hf Hf O O O O Hf Hf Hf O O O Hf Hf O O O O O O O Hf Hf Hf Hf O O Hf Hf O O O O Hf O O Hf Hf O Hf O Hf O O O Hf O O O O O O Hf O O O O O O O O Ba O Ba O Ba O Ca O Ca Ba Ba O Ba", "tags": "0100101111100111011011101001101010000000011100100110101000010000011011102121121212222122211211122112222222111111122211111211211212121212222212111111111111111111", "positions_angstrom": [[6.782, 2.084, 7.319], [0.814, 9.091, 11.303], [2.41, 1.189, 8.117], [6.141, 0.869, 5.08], [1.79, 8.07, 10.408], [6.708, 7.78, 6.348], [9.268, 9.898, 12.639], [1.012, 3.252, 11.478], [10.376, 5.541, 9.615], [9.751, 9.704, 11.148], [7.237, 5.299, 14.108], [4.824, 8.987, 5.201], [7.979, 6.825, 6.766], [5.682, 0.577, 12.296], [5.243, 7.406, 12.499], [0.88, 6.762, 10.078], [10.348, 5.186, 8.001], [2.906, 1.975, 9.483], [8.101, 7.353, 9.666], [9.706, 1.882, 7.722], [2.275, 3.913, 12.177], [9.579, 0.531, 10.182], [8.866, 5.98, 10.091], [5.014, 4.557, 7.517], [5.203, 0.249, 10.77], [10.426, 5.354, 6.386], [1.465, 5.712, 5.934], [6.978, 3.878, 14.756], [2.138, 9.087, 9.175], [2.702, 5.34, 8.212], [0.161, 4.258, 10.52], [10.083, 3.88, 5.83], [6.668, 2.703, 13.564], [9.359, 0.531, 8.556], [7.016, 2.098, 5.707], [4.957, 0.007, 5.808], [5.346, 5.989, 5.258], [6.513, 0.741, 8.176], [1.21, 9.049, 7.84], [5.143, 7.518, 5.868], [9.977, 2.309, 6.176], [8.84, 8.521, 10.51], [6.027, 8.251, 14.912], [5.646, 3.794, 15.663], [9.336, 6.486, 5.891], [7.905, 10.429, 8.195], [3.746, 0.94, 10.481], [2.366, 6.455, 7.085], [0.948, 1.643, 5.841], [5.095, 9.178, 10.508], [6.165, 1.021, 9.72], [7.331, 5.355, 6.955], [3.961, 6.556, 14.674], [8.602, 1.874, 5.367], [3.797, 3.348, 9.385], [1.222, 7.476, 7.63], [6.362, 3.542, 5.306], [3.753, 7.246, 6.731], [2.174, 0.802, 6.521], [4.927, 7.524, 10.815], [5.979, 4.816, 6.236], [10.334, 9.829, 8.115], [5.356, 10.391, 7.405], [4.13, 4.898, 8.833], [1.809, 9.721, 6.492], [3.196, 7.681, 11.08], [5.708, 1.334, 13.779], [3.577, 0.885, 5.7], [1.571, 2.141, 10.353], [6.601, 7.288, 10.258], [4.636, 7.891, 14.052], [8.545, 7.534, 8.086], [7.57, 5.61, 22.094], [5.175, 10.456, 17.384], [2.318, 6.729, 22.39], [1.124, 10.464, 15.949], [0.212, 2.338, 12.532], [9.32, 1.477, 22.392], [5.866, 6.921, 20.218], [7.568, 8.136, 21.902], [1.733, 4.054, 19.653], [4.068, 4.145, 23.49], [4.06, 2.888, 21.907], [5.819, 8.101, 23.853], [2.318, 1.48, 22.392], [2.965, 9.366, 19.702], [5.821, 6.727, 22.385], [4.068, 9.394, 23.488], [2.321, 5.295, 23.92], [1.934, 6.949, 20.159], [7.264, 7.993, 17.654], [0.566, 8.135, 21.904], [7.472, 4.223, 20.047], [0.93, 9.032, 19.881], [4.472, 0.24, 19.294], [5.822, 5.293, 23.914], [0.567, 2.886, 21.909], [3.834, 5.368, 18.855], [3.914, 7.253, 19.495], [5.82, 1.478, 22.39], [9.32, 2.85, 23.862], [2.316, 8.102, 23.86], [5.819, 0.042, 23.917], [2.32, 0.044, 23.918], [4.068, 0.363, 22.098], [7.568, 2.886, 21.906], [6.248, 9.559, 19.668], [6.998, 9.505, 16.382], [7.707, 0.628, 19.606], [0.587, 2.277, 19.645], [3.767, 3.512, 19.774], [8.91, 9.422, 15.773], [3.83, 7.794, 17.65], [0.569, 9.391, 23.489], [7.57, 9.39, 23.487], [9.32, 0.04, 23.919], [9.68, 4.007, 19.704], [0.738, 0.291, 19.001], [5.614, 4.128, 20.239], [7.592, 7.958, 19.618], [9.313, 6.713, 20.249], [7.57, 0.361, 22.1], [9.116, 3.859, 17.549], [10.21, 10.228, 17.255], [9.318, 8.099, 23.856], [0.421, 5.593, 19.46], [4.165, 2.145, 18.371], [7.571, 4.144, 23.487], [0.433, 8.434, 18.062], [9.318, 5.293, 23.916], [7.723, 5.198, 18.324], [0.57, 4.142, 23.493], [7.996, 0.387, 17.615], [5.818, 2.853, 23.858], [8.983, 9.445, 19.759], [0.57, 0.359, 22.099], [0.571, 5.608, 22.1], [2.318, 2.852, 23.864], [9.321, 6.727, 22.387], [4.06, 8.138, 21.904], [9.342, 1.506, 20.391], [4.068, 5.612, 22.099], [5.832, 1.375, 20.309], [2.493, 1.688, 20.314], [7.611, 2.673, 18.737], [4.185, 1.609, 14.211], [6.522, 0.562, 14.955], [1.876, 7.282, 16.168], [8.212, 3.376, 15.756], [7.94, 7.568, 13.165], [0.066, 5.34, 17.536], [2.216, 0.547, 12.69], [10.326, 2.249, 17.686], [3.444, 0.131, 15.882], [4.617, 5.924, 10.008], [6.088, 2.118, 17.077], [9.23, 1.318, 14.209], [4.35, 4.611, 13.005], [3.588, 9.116, 14.16], [5.66, 6.071, 16.827]]}, "structure_after_r2SCAN": {"cell_angstrom": [10.5, 10.5, 29.0], "elements": "O O O O Si O O Si Si Si O O Si O O O O Si Si O O O O O Si Si O Si O O O O O Si Si Si O Si Si Si Si O O O O O O Si O O O O O O O O O O Si Si Si O O Si O O Si O O O Si O O O Hf O O Hf O O O Hf O O Hf O Hf Hf O O O O Hf Hf Hf O O O Hf Hf O O O O O O O Hf Hf Hf Hf O O Hf Hf O O O O Hf O O Hf Hf O Hf O Hf O O O Hf O O O O O O Hf O O O O O O O O Ba O Ba O Ba O Ca O Ca Ba Ba O Ba", "tags": "0100101111100111011011101001101010000000011100100110101000010000011011102121121212222122211211122112222222111111122211111211211212121212222212111111111111111111", "positions_angstrom": [[6.782, 2.084, 7.319], [0.775, 9.082, 11.285], [2.41, 1.189, 8.117], [6.141, 0.869, 5.08], [1.732, 8.052, 10.391], [6.708, 7.78, 6.348], [9.228, 9.922, 12.611], [0.924, 3.275, 11.482], [10.295, 5.538, 9.617], [9.723, 9.719, 11.135], [7.086, 5.213, 13.477], [4.824, 8.987, 5.201], [7.979, 6.825, 6.766], [5.543, 0.309, 12.192], [5.208, 7.432, 12.306], [0.794, 6.759, 10.076], [10.348, 5.186, 8.001], [2.861, 2.001, 9.484], [8.067, 7.381, 9.64], [9.706, 1.882, 7.722], [2.128, 4.039, 12.191], [9.583, 0.549, 10.17], [8.786, 5.991, 10.069], [5.014, 4.557, 7.517], [5.09, 0.173, 10.646], [10.426, 5.354, 6.386], [1.465, 5.712, 5.934], [6.886, 3.852, 14.261], [2.115, 9.088, 9.178], [2.702, 5.34, 8.212], [0.025, 4.249, 10.524], [10.083, 3.88, 5.83], [6.504, 2.575, 13.204], [9.359, 0.531, 8.556], [7.016, 2.098, 5.707], [4.957, 0.007, 5.808], [5.346, 5.989, 5.258], [6.513, 0.741, 8.176], [1.21, 9.049, 7.84], [5.143, 7.518, 5.868], [9.977, 2.309, 6.176], [8.802, 8.55, 10.48], [5.743, 8.22, 14.708], [5.568, 3.851, 15.193], [9.336, 6.486, 5.891], [7.905, 10.429, 8.195], [3.673, 0.958, 10.471], [2.366, 6.455, 7.085], [0.948, 1.643, 5.841], [4.923, 9.149, 10.218], [6.101, 1.016, 9.7], [7.331, 5.355, 6.955], [3.864, 6.347, 14.31], [8.602, 1.874, 5.367], [3.79, 3.367, 9.42], [1.222, 7.476, 7.63], [6.362, 3.542, 5.306], [3.753, 7.246, 6.731], [2.174, 0.802, 6.521], [4.876, 7.538, 10.664], [5.979, 4.816, 6.236], [10.334, 9.829, 8.115], [5.356, 10.391, 7.405], [4.13, 4.898, 8.833], [1.809, 9.721, 6.492], [3.141, 7.588, 10.989], [5.665, 1.173, 13.588], [3.577, 0.885, 5.7], [1.53, 2.22, 10.329], [6.547, 7.361, 10.118], [4.445, 7.754, 13.78], [8.545, 7.534, 8.086], [7.338, 5.594, 21.646], [5.062, 10.428, 17.108], [2.086, 6.713, 21.943], [0.843, 10.08, 15.599], [0.167, 2.319, 12.523], [9.088, 1.462, 21.944], [5.543, 6.951, 19.762], [7.336, 8.12, 21.454], [1.477, 4.06, 19.228], [3.836, 4.13, 23.043], [3.828, 2.873, 21.46], [5.587, 8.086, 23.406], [2.086, 1.465, 21.944], [2.779, 9.374, 19.24], [5.588, 6.712, 21.938], [3.836, 9.379, 23.041], [2.089, 5.279, 23.473], [1.754, 6.937, 19.784], [6.954, 7.894, 17.345], [0.333, 8.12, 21.457], [7.195, 3.904, 19.526], [0.746, 9.014, 19.51], [4.273, 0.333, 18.98], [5.59, 5.278, 23.466], [0.335, 2.871, 21.462], [3.497, 5.421, 18.313], [3.643, 7.309, 18.993], [5.588, 1.462, 21.943], [9.087, 2.835, 23.414], [2.084, 8.087, 23.412], [5.587, 0.026, 23.469], [2.088, 0.028, 23.47], [3.836, 0.348, 21.651], [7.336, 2.87, 21.459], [6.088, 9.578, 19.333], [6.807, 9.389, 16.056], [7.55, 0.529, 19.065], [0.352, 2.245, 19.13], [3.495, 3.575, 19.334], [8.658, 8.881, 15.418], [3.498, 7.875, 17.108], [0.336, 9.375, 23.042], [7.337, 9.375, 23.04], [9.088, 0.025, 23.471], [9.433, 4.002, 19.248], [0.434, 0.175, 18.465], [5.34, 4.211, 19.724], [7.341, 7.867, 19.27], [9.093, 6.712, 19.836], [7.338, 0.345, 21.652], [8.919, 3.903, 17.084], [9.936, 9.663, 16.867], [9.086, 8.084, 23.409], [0.169, 5.625, 19.034], [3.937, 2.172, 17.988], [7.338, 4.128, 23.039], [0.309, 8.078, 17.816], [9.086, 5.278, 23.468], [7.494, 5.138, 17.973], [0.338, 4.127, 23.046], [8.054, 0.196, 17.12], [5.586, 2.838, 23.411], [8.795, 9.348, 19.267], [0.338, 0.344, 21.651], [0.339, 5.592, 21.653], [2.086, 2.837, 23.416], [9.089, 6.711, 21.94], [3.828, 8.122, 21.457], [9.089, 1.502, 19.914], [3.836, 5.596, 21.652], [5.706, 1.453, 19.87], [2.267, 1.635, 19.844], [7.362, 2.53, 18.078], [4.216, 1.333, 14.263], [6.65, 0.492, 14.681], [1.678, 6.73, 15.696], [8.168, 3.484, 15.23], [7.88, 7.588, 13.057], [-0.166, 5.37, 17.093], [2.146, 0.514, 12.758], [10.269, 2.457, 17.221], [3.175, -0.613, 15.907], [4.643, 5.923, 9.957], [5.619, 2.063, 16.489], [9.277, 1.269, 14.27], [4.422, 4.568, 12.513], [3.297, 8.873, 13.876], [5.443, 5.967, 16.525]]}, "run_times": ["melt and quench of 2 cells with the learned potential PET-MAD, 64 runs (160 atoms): 2,040 to 4,809 s each on 4 vCPUs (AMD EPYC, Intel Xeon).", "r²SCAN relaxation, 128 runs (160 atoms): 93 to 1,182 s each on 16 vCPUs (AMD EPYC, Intel Xeon).", "HSE06 single point, 4 runs (160 atoms): 399 to 710 s each on 16 vCPUs (AMD EPYC, Intel Xeon)."]}